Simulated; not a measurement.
{"formula": "WSi2O6", "space_group": "C2/c", "property": "surface energy and band edges", "of": {"face": "(1 1 -1)", "termination": "O, with Si at 0.37 Å beneath it as cut"}, "method": {"name": "r²SCAN+U (U = 3 eV on W) on a slab, with HSE06 for the band edges that are marked so", "program": "dft", "known_error": "Magnets with a gap are untested, and on ten faces of other crystals ionisation energies were on average 0.8 eV too low in r²SCAN and 0.4 eV off in HSE06, and up to 1.7 and 1.1 too low. No slab in those tests had a U."}, "notes": ["The cut parts groups that share a corner in the crystal, and leaves the bridging O on only one of them. Such a face may bond again in a way that wasn't found, and lie much lower.", "The slab was started in the crystal's magnetic order, and no other was tried at the face.", "The band edges are the crystal's own, and leave out the face's states in the gap.", "The moments are sizes, for each element's outermost atoms, however deep those lie. Each is within a sphere whose radius is about 0.4 of its atom's shortest bond, so a change in that bond at the face changes the value by that alone.", "The cut breaks 4.1 Si–O (1.61 Å) and 4.1 W–O (2.18 Å) bonds per nm², for the two new faces together.", "The slab is bare and stoichiometric. A learned potential (PET-OMat) chose its cut and starting positions, from which r²SCAN+U relaxed it, with its middle held. A reconstruction may have been missed.", "The values leave out spin–orbit coupling.", "The remaining notes are on the crystal's structure and ground state.", "The gap in r²SCAN+U may be too narrow, but a U on Mo or W can also open a gap in a crystal that is really a metal.", "The magnetic orders were compared without spin–orbit coupling, which is strong on W, and can change which is lowest.", "r²SCAN+U can choose the wrong magnetic order, or give one to a crystal that really has none."], "caution": "Some of these results are doubtful; see the notes after them.", "values": {"surface_energy_J_per_m2": 0.95, "ionisation_energy_eV": 6.98, "electron_affinity_eV": 5.05, "ionisation_energy_hse06_eV": 6.68, "electron_affinity_hse06_eV": 4.97, "gap_at_face_eV": 1.69, "filled_surface_states_above_valence_top_eV": 0.23, "tensile_surface_stress_averaged_over_directions_N_per_m": -0.6, "outer_atoms_move_out_from_slab_middle_A": {"O": -0.2}, "moment_within_spheres_of_topmost_atoms_μB": {"W": 0.84}, "their_moment_within_spheres_in_the_crystal_μB": {"W": 0.91}}, "structure": {"cell": {"a": 9.724, "b": 9.093, "c": 5.373, "beta": 110.65}, "sites": [["W", "4e", 0, 0.1061, 0.25], ["Si", "8f", 0.1933, 0.4187, 0.2457], ["O", "8f", 0.1237, 0.0641, 0.6352], ["O", "8f", 0.1397, 0.2516, 0.2082], ["O", "8f", 0.1387, 0.4977, 0.4636]], "relaxed_in": "r²SCAN+U (U = 3 eV on W)", "starting_structure": "a calculated one from the Alexandria database", "slab": {"atoms": 90, "thickness_A": 22.7, "surface_cell": {"a": 6.66, "b": 7.4, "gamma": 97.3}}}, "ground_state": {"method": "r²SCAN+U", "program": "dft", "energy_above_hull_meV_per_atom": 84, "magnetic_order": "ferromagnetic", "kind_of_order_is_decided_in_this_method": false}, "notes_on_the_results": {"notes": ["Relaxing forms new Si–O bonds of 1.73 Å in place of severed ones.", "It moves Si atoms by up to 1.2 Å, so the values are of a face that has rearranged, and may no longer end as it was cut.", "In HSE06 the crystal and the slab may have their open shells in different states, so its band edges are less sure.", "The surface stress isn't converged with thickness: a thinner slab gives -0.3 N/m.", "In the slab's middle, the orbitals that have a U started from the crystal's own filling. Near its faces they went on from a thinner slab's, which had started from that too. The free atoms were slightly shaken. Some or all of the outer W ions ended in another filling than the crystal's. The outer ions' other fillings weren't searched, and one may lie lower.", "The remaining notes are on the crystal's structure and ground state.", "Started from a learned potential's guess instead, DFT relaxes the crystal into another form, with space group C2/c and 11.99 Å³ per atom, which is 10 meV per atom lower.", "Another structure of this formula, one from the Materials Project in space group C2/c too, with much the same sites but 3% smaller in volume, lies 10 meV per atom below the crystal.", "The magnetic order is undecided, since the lowest states are too close to rank with confidence.", "The gap depends on the order: in r²SCAN+U and on the same k-points, another state, with opposed spins and no net moment, has a gap that is 0.06 eV wider.", "A U works against bonds between atoms of Mo or W, and favours moments in their place. In this crystal, atoms of Mo or W have moments, and their polyhedra share edges or faces. Not all such neighbours really bond. But if these do, their moments, their couplings and the gap may be false, and a form with shorter bonds may be more stable. An oxide may also seem much more stable than it is: of 36 with such moments, the U lowered the energy above the hull in 28, and by over 100 meV per atom in 11."]}, "run_times": {"this_property": ["The learned potential PET-OMat, first guess at the structure, which DFT may not use (18 atoms): 11 s on 4 vCPUs (AMD EPYC).", "The learned potential PET-OMat, screening and relaxations of candidate slabs, 4 runs: from 96 s (at most 96 atoms, 1 face) to 8.5 min (at most 96 atoms, 14 faces) on 16 vCPUs, summing to 15 min.", "r²SCAN+U single point, 14 runs (spin-polarised): from 8 s (18 atoms, 72 k-points) to 13 min (90 atoms, 66 k-points, cell with vacuum) on 16 vCPUs (AMD EPYC), summing to 24 min.", "r²SCAN+U single point (18 atoms, 4×4×4 k-mesh, spin-polarised): 18 s on 4 vCPUs (AMD EPYC).", "r²SCAN+U relaxation in a fixed cell, 9 runs (spin-polarised): from 27 s (18 atoms, 4×4×4 k-mesh, 6 steps) to 3.4 min (90 atoms, 6 k-points, cell with vacuum, 9 steps) on 16 vCPUs (AMD EPYC), summing to 13 min.", "r²SCAN+U single point with band energies, 3 runs (spin-polarised, cell with vacuum): from 92 s (54 atoms, 16 k-points, bands at 29 k-points) to 3.6 min (90 atoms, 12 k-points, bands at 22 k-points) on 16 vCPUs (AMD EPYC), summing to 8.5 min.", "r²SCAN+U single point with band energies (18 atoms, 36 k-points, bands at 1 k-point, spin-polarised): 12 s on 4 vCPUs (AMD EPYC).", "HSE06 single point with band energies, 2 runs (18 atoms, 36 k-points, bands at 3 k-points, spin-polarised): 28 to 35 s each on 16 vCPUs (AMD EPYC).", "PBEsol+U single point, 2 runs (18 atoms, 12 k-points, spin-polarised): 6 to 8 s each on 4 vCPUs (AMD EPYC).", "PBEsol+U search for the lowest filling of the orbitals (18 atoms, 12 k-points, spin-polarised, light settings): 31 s on 4 vCPUs (AMD EPYC).", "HSE06 single point, 3 runs (spin-polarised, cell with vacuum): from 10 min (36 atoms, 6 k-points) to 41 min (54 atoms, 6 k-points) on 16 vCPUs (AMD EPYC), summing to 75 min.", "Together these used 37 vCPU-hours.", "These runs were for 3 cuts of its faces together."]}}